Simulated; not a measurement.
{"formula": "PaNpO4", "space_group": "R-3m", "property": "band gap", "method": {"name": "HSE06, without phonons or spin–orbit coupling", "program": "dft", "known_error": "In our tests on four magnetic dioxides of actinides, HSE06 missed the measured gap by 0.3 eV on average."}, "notes": ["Whether the gap is direct is judged in the zone of the magnetic cell, which is 4 times as large as the crystal's primitive cell and folds its bands.", "HSE06 with spin–orbit coupling isn't set up here for magnets.", "Spin–orbit coupling, which is left out, splits a partly filled f shell, and may change this gap markedly.", "The remaining notes are on the crystal's structure and ground state.", "One compound that might be among its lowest competing phases, Pa₄NpO₁₀ (structure by analogy, space group C2/m, with 30 atoms in its primitive cell), went uncalculated, so the energy above the hull may be too low.", "Few compounds of Pa have been made, so a missing competing phase is likelier than usual.", "A partly filled 5f shell has several states in r²SCAN, and a calculation can end in one that is up to 0.1 eV per atom above the lowest, with another gap and another ranking of the magnetic orders.", "The ground state's moments on neptunium are the spins alone, without the orbital moments that spin–orbit coupling brings. The real moments on neptunium, and their order, may be quite different, or they may vanish.", "r²SCAN puts the filled 5f levels of neptunium too high and the empty ones too low, so the real gap may be much wider than r²SCAN's, as it was by 1.5 to 2 eV in our tests of three dioxides.", "The ground state's two gaps alone don't show whether spin–orbit coupling has inverted the bands.", "r²SCAN can choose the wrong magnetic order, or give one to a crystal that really has none."], "caution": "The crystal's structure or ground state is in some doubt; see the notes after the results.", "values": {"band_gap_eV": 1.36, "gap_type": "direct", "least_direct_gap_eV": 1.36, "band_gap_with_spin_orbit_eV": null}, "structure": {"cell": {"a": 3.896, "c": 18.763}, "sites": [["Pa", "3a", 0, 0, 0], ["Np", "3b", 0, 0, 0.5], ["O", "6c", 0, 0, 0.1174], ["O", "6c", 0, 0, 0.3683]], "relaxed_in": "r²SCAN", "starting_structure": "a calculated one from the Alexandria database"}, "ground_state": {"method": "r²SCAN", "program": "dft", "energy_above_hull_meV_per_atom": 0, "band_gap_eV": 0.25, "band_gap_with_spin_orbit_eV": 0.09, "magnetic_order": "antiferromagnetic", "kind_of_order_is_decided_in_this_method": false}, "notes_on_the_results": {"notes": ["HSE06 was started in more than one way, since it can stay in whichever state of an open shell it begins with.", "The run that is given began from a filling of the orbitals that a search in PBEsol+U had found, with a U on the d or f orbitals in its semilocal first stage alone.", "It ends 0.9 meV per atom below the state that HSE06 reaches from r²SCAN's moments alone, on the same structure.", "Its orbitals have less symmetry than the structure, which wasn't relaxed in that state.", "A distortion would probably widen the gap, and an edge may lie at only some of the k-points that the structure makes equivalent.", "Another state of the electrons lies only 0.9 meV per atom above this one in HSE06, and has a gap of about 1.2 eV, so the result hangs on a very small difference in energy.", "The remaining notes are on the crystal's structure and ground state.", "The magnetic order is undecided, since the states that were compared may fill their orbitals differently.", "In its magnetic order, a distortion shifts atoms by up to 0.01 Å, which is averaged out in the structure that is given.", "A run with spin–orbit coupling can settle in several states, so it was started both afresh and from the saved density of a run without the coupling. The start from the density gives the values with the coupling, since it ended 116 meV per Np atom below the fresh start, which had no gap, or one under 0.05 eV. These starts can't rule out a still lower state. Each run that read the density was on the DFT code, and its time includes a repeat of the run that saved it."]}, "run_times": {"this_property": ["HSE06 single point with band energies, with its SCF unconverged (24 atoms, 3×3×3 k-mesh, bands at 6 k-points, spin-polarised): 2.5 min on 16 vCPUs (AMD EPYC).", "HSE06 single point with band energies, 2 runs (24 atoms, 3×3×3 k-mesh, bands at 6 k-points, spin-polarised): 13 to 14 min each on 16 vCPUs (AMD EPYC).", "PBEsol+U single point, 2 runs (24 atoms, 8 k-points, spin-polarised): 74 s to 5.0 min each on 4 vCPUs (Intel Xeon).", "PBEsol+U search for the lowest filling of the orbitals (24 atoms, 8 k-points, spin-polarised, light settings): 7.4 min on 4 vCPUs (Intel Xeon).", "Together these used 8.8 vCPU-hours."]}}